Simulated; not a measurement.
{"formula": "Pd2Si", "space_group": "P-62m", "property": "sound speeds, the Debye temperature, and rough estimates of the thermal conductivity", "method": {"name": "Christoffel's equation for sound, starting from the crystal as relaxed in PBE", "program": "dft", "run_in": "PBE", "by_quantity": ["Debye temperature, longitudinal speed of sound, transverse speed of sound: PBE, from the elastic constants"], "in_general": "The elastic constants, from strained cells in the ground state's own method, give the speeds and the Debye temperature. Cahill's model gives the conductivity of a glass, and Slack's formula a rough one for the crystal, with no scattering calculated and the anharmonicity guessed from Poisson's ratio. In our test on 51 measured crystals, with r²SCAN's elastic constants, Slack's was typically off by a factor of 2.6, either way. The ground state's own program gives the stresses. Our own scripts fit the elastic constants to them, and apply the published formulas."}, "values": {"longitudinal_sound_speed_of_a_polycrystal_in_km/s": 5.13, "shear_sound_speed_of_a_polycrystal_in_km/s": 2.31, "Debye_mean_of_the_sound_speeds_in_km/s": 2.54, "highest_sound_speed_in_any_direction_in_km/s": 5.51, "lowest_sound_speed_in_any_direction_in_km/s": 1.72, "acoustic_impedance_of_a_polycrystal_in_MRayl": 47.5, "Debye_temperature_from_the_elastic_constants_in_K": 311, "least_lattice_thermal_conductivity_at_300_K_by_Cahill's_model_in_W/(m_K)": 0.82, "lattice_thermal_conductivity_at_300_K_by_Slack's_formula_in_W/(m_K)": null}, "structure": {"cell": {"a": 6.519, "c": 3.528}, "sites": [["Pd", "3f", 0.3939, 0, 0], ["Pd", "3g", 0.7351, 0, 0.5], ["Si", "1a", 0, 0, 0], ["Si", "2d", "1/3", "2/3", 0.5]], "relaxed_in": "PBE", "starting_structure": "a measured one from the Crystallography Open Database"}, "notes_on_the_results": {"notes": ["Sound, from the elastic constants by the DFT code's PBE: in a polycrystal 5.13 km/s lengthwise and 2.31 in shear, from a bulk modulus of 178 GPa, a shear modulus of 49.5 GPa and a density of 9.24 g/cm³. Its acoustic impedance is 47.5 MRayl.", "The three waves' speeds in km/s are 5.03, 3.20 and 1.94 along a; 4.54, 3.20 and 3.20 along c. Over all directions they range from 1.72 to 5.51.", "Debye temperature: 311 K, from a mean speed of 2.54 km/s, which is over the single crystal's directions and weights the slowest waves most.", "Cahill's model gives 0.82 W/(m K) at 300 K for the conductivity that its lattice would have as a glass, which is roughly the least that it could have.", "In PBE it is a metal, whose electrons carry and scatter heat, so Slack's estimate is left out."]}, "run_times": {"this_calculation": ["PBE relaxation in a fixed cell for the elastic constants, 4 runs (9 atoms, 2,299 k-points): from 23 s (4 steps) to 1.7 min (5 steps) on 16 vCPUs, summing to 4.1 min."]}}